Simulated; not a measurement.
{"formula": "Co2PtSe6", "space_group": "C2/m", "property": "orbital make-up of the electronic states", "method": {"name": "r²SCAN+rVV10, with Löwdin's projections of the states", "program": "our DFT code", "known_error": "In our tests on 61 crystals, our DFT code and VASP agreed within 0.05 eV on a centre and 1 point on a share nine times in ten, but another choice of orbitals often changes a share by 10 to 60% of itself, and typically moves a centre by 0.1 eV, or by 0.3 for an early metal's d and 0.7 for a metal's p."}, "notes": ["Our DFT code projects the states on free atoms' orbitals, made orthogonal by Löwdin's method, and our own script averages over energy, so counts and shares are approximate.", "A shell's centre is the mean energy of the middle 80% of its filled states, over all its element's atoms, and its marks are the means around their 10% and 90% points. Its count includes its share of the bonds, so a formally empty shell has one too.", "Energies are from the Fermi level, and states are counted down to −12 eV, or −17 for Se 4p. A shell may have gaps between its marks, so its centre is a mean and needn't be a level. Weight in a distant band can pull a mark far out, and the centre too.", "Densities of states are of both spins, and are converged to about 5%, except beside narrow peaks and in dips. Those at the Fermi level are averaged over about 0.1 eV, so beside a steep edge they take in its tail.", "The rest of the states lies in shells that aren't named, such as most elements' outer s, or in no orbital, as between the atoms. Most metals' empty p shells aren't projected on, so their neighbours' counts and shares take in part of that weight.", "These states are calculated without spin–orbit coupling, which would split Pt 5d and Se 4p."], "caution": "The crystal's structure or ground state is in some doubt; see the notes after the results.", "structure": {"cell": {"a": 14.952, "b": 3.528, "c": 6.882, "beta": 101.61}, "sites": [["Co", "4i", 0.3281, 0, 0.6521], ["Pt", "2a", 0, 0, 0], ["Se", "4i", 0.17, 0, 0.1124], ["Se", "4i", 0.1684, 0, 0.5742], ["Se", "4i", 0.4905, 0, 0.7435]], "relaxed_in": "r²SCAN+rVV10", "starting_structure": "a calculated one from the Alexandria database"}, "values": {"filled_shells": {"Co 3d": {"electrons_per_atom": 7.7, "centre_eV": -1.66, "lower_mark_eV": -3.8, "upper_mark_eV": -0.5}, "Pt 5d": {"electrons_per_atom": 8.4, "centre_eV": -4.09, "lower_mark_eV": -5.9, "upper_mark_eV": -1.7}, "Se 4p": {"electrons_per_atom": 4.3, "centre_eV": -3.34, "lower_mark_eV": -5.9, "upper_mark_eV": -0.8}}, "states_at_the_fermi_level_per_eV_per_atom": 0.5, "mean_states_per_eV_per_atom_in_ranges_from_the_fermi_level": {"−1.5 to 0 eV": 1.09, "−0.3 to 0 eV": 0.55, "0 to 0.3 eV": 0.47, "0 to 1.5 eV": 0.31}, "shares_at_the_fermi_level_percent": {"Se 4p": 65, "Co 3d": 30, "Pt 5d": 3, "the rest": 3}, "states_at_the_fermi_level_per_eV_per_atom_of_its_element": {"Co 3d": 0.66, "Pt 5d": 0.14, "Se 4p": 0.48}}, "ground_state": {"method": "r²SCAN+rVV10", "program": "our DFT code", "energy_above_hull_meV_per_atom": 78, "magnetic_order": "none"}, "notes_on_the_results": {"notes": ["Within 1.5 eV of the Fermi level the density of states, per eV and atom and averaged over about 0.1 eV, is highest (1.83) at −1.05 eV. It stays above half of that from −1.53 to −0.43 eV, which reaches beyond those 1.5 eV. Within 1.5 eV of the Fermi level it is lowest (0.099) at +0.70 eV.", "The remaining notes are on the crystal's structure and ground state.", "Started from a learned potential's guess instead, DFT relaxes the crystal into another form, with space group C2/m and 18.60 Å³ per atom, which is 38 meV per atom lower, and which the energy above the hull doesn't count."]}, "run_times": {"this_property": ["Our DFT code, r²SCAN+rVV10 single point with density of states (9 atoms, 600 k-points, 3,610-point k-mesh for the density of states): 62 s on 16 vCPUs (AMD EPYC)."]}}